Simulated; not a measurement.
{"formula": "La6PtO12", "space_group": "R-3", "property": "orbital make-up of the electronic states", "method": {"name": "r²SCAN, with Löwdin's projections of the states", "program": "our DFT code", "known_error": "In our tests on 61 crystals, our DFT code and VASP agreed within 0.05 eV on a centre and 1 point on a share nine times in ten, but another choice of orbitals often changes a share by 10 to 60% of itself, and typically moves a centre by 0.1 eV, or by 0.3 for an early metal's d and 0.7 for a metal's p."}, "notes": ["Our DFT code projects the states on free atoms' orbitals, made orthogonal by Löwdin's method, and our own script averages over energy, so counts and shares are approximate.", "A shell's centre is the mean energy of the middle 80% of its filled states, over all its element's atoms, and its marks are the means around their 10% and 90% points. Its count includes its share of the bonds, so a formally empty shell has one too.", "What a shell has below the lowest energy that is counted, as in the 2s bands of N, O and F, is left out, so its count can be short.", "Energies are from the valence-band top, and states are counted down to −12 eV. A shell may have gaps between its marks, so its centre is a mean and needn't be a level. Weight in a distant band can pull a mark far out, and the centre too.", "The shares of the highest filled and the lowest empty state are means over any states that are degenerate with them. Those within 0.3 eV can differ, since a flatter band nearby can outweigh that state.", "The rest of the states lies in shells that aren't named, such as most elements' outer s, or in no orbital, as between the atoms. Most metals' empty p shells aren't projected on, so their neighbours' counts and shares take in part of that weight.", "The d shell of La is wide enough to take in part of the neighbours' states, so its weight in the filled states can be too high.", "The f shell of La is empty in the free atom, so its count is mixed in from other states, and its weight in the filled states depends much on the projection.", "These states are calculated without spin–orbit coupling, which would split Pt 5d, and could mix or swap the make-up of the band edges.", "The remaining notes are on the crystal's structure and ground state.", "The ground state's two gaps alone don't show whether spin–orbit coupling has inverted the bands.", "The magnetic orders were compared without spin–orbit coupling, which is strong on Pt, and can change which is lowest.", "r²SCAN can choose the wrong magnetic order, or give one to a crystal that really has none."], "caution": "The crystal's structure or ground state is in some doubt; see the notes after the results.", "values": {"filled_shells": {"La 5d": {"electrons_per_atom": 1.1, "centre_eV": -2.12, "lower_mark_eV": -3.6, "upper_mark_eV": -1.0}, "La 4f": {"electrons_per_atom": 0.2, "centre_eV": -1.22, "lower_mark_eV": -2.5, "upper_mark_eV": -0.5}, "Pt 5d": {"electrons_per_atom": 7.1, "centre_eV": -4.85, "lower_mark_eV": -6.1, "upper_mark_eV": -0.6}, "O 2p": {"electrons_per_atom": 4.7, "centre_eV": -1.75, "lower_mark_eV": -4.0, "upper_mark_eV": -0.6}}, "shares_within_0.3_eV_of_the_valence_band_top_percent": {"O 2p": 65, "Pt 5d": 26, "La 5d": 4, "La 4f": 2, "the rest": 4}, "shares_within_0.3_eV_of_the_conduction_band_bottom_percent": {"O 2p": 57, "Pt 5d": 34, "La 5d": 4, "La 4f": 1, "the rest": 4}, "shares_of_the_highest_filled_state_percent": {"O 2p": 64, "Pt 5d": 26, "La 5d": 3, "La 4f": 2, "the rest": 4}, "shares_of_the_lowest_empty_state_percent": {"O 2p": 53, "Pt 5d": 35, "La 5d": 5, "La 4f": 1, "the rest": 5}, "other_spins_edge_below_the_valence_band_top_eV": 0.17, "other_spins_edge_above_the_conduction_band_bottom_eV": 2.62, "top_and_bottom_have_opposite_spins": false}, "structure": {"cell": {"a": 10.319, "c": 9.938}, "sites": [["La", "18f", 0.0478, 0.2557, 0.6488], ["Pt", "3a", 0, 0, 0], ["O", "18f", 0.0377, 0.2279, 0.405], ["O", "18f", 0.0432, 0.1802, 0.894]], "relaxed_in": "r²SCAN", "starting_structure": "a calculated one from the Alexandria database"}, "ground_state": {"method": "r²SCAN", "program": "our DFT code", "energy_above_hull_meV_per_atom": 51, "magnetic_order": "ferromagnetic"}, "notes_on_the_results": {"notes": ["The remaining notes are on the crystal's structure and ground state.", "A distortion to a lower symmetry strains the crystal by up to 0.5% and shifts atoms by up to 0.06 Å, which is averaged out in the structure that is given.", "Without a U, the gap in r²SCAN of a compound with moments on an open d shell can be several times too narrow.", "By the formula's charges, its Pt has four 5d electrons, and in an octahedron spin–orbit coupling usually leaves such an ion with no moment (J = 0). So the real crystal may well have no moments on Pt, and no order of them. In our tests K₂OsBr₆ and Ba₂YIrO₆ kept their moments even with the coupling, though both are really non-magnetic (Warzanowski et al., doi:10.1103/PhysRevB.108.125120, 2023; and Hammerath et al., arXiv:1707.06027, 2017)."]}, "run_times": {"this_property": ["Our DFT code, r²SCAN single point with density of states (19 atoms, 5×5×5 k-mesh, 9×9×9 k-mesh for the density of states, spin-polarised): 3.0 min on 16 vCPUs (AMD EPYC)."]}}